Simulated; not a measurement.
{"formula": "Sc2MoFe3", "space_group": "P6_3/mmc", "property": "magnetic ground state among collinear orders", "method": {"name": "r²SCAN", "program": "dft", "known_error": "On metals of V to Ni other than oxides and halides in our tests, it told rightly whether a magnet has a net moment or is an antiferromagnet in 82 of 96, made strong magnets' net moments 14% too large on average, and gave moments to 13 of 22 that have no magnetic order. Its competing phases and elements may have used any of our builds. Put on one zero, their energies agreed within 0.13 meV per atom in nine of ten, but about one magnetic run in fifty ended in another state."}, "notes": ["The moments are spins alone, and a site's is that within a sphere whose radius is about 0.4 of its atom's shortest bond.", "r²SCAN puts the magnetic metals Cr, Fe and Co too low in energy beside many of their compounds, so one that has been made can seem unstable, most of all where that element is among its competing phases.", "Plain r²SCAN's moments in the antiferromagnetic metals that we tested were about right where the measured ones are large, but 1 to 2 μB too high where those are about 2 μB or less. Plain r²SCAN also gives moments, small or large, to many metals that have no magnetic order."], "caution": "Some of these results are doubtful; see the notes after them.", "values": {"magnetic_order": "antiferromagnetic", "kind_of_order_is_decided_in_this_method": true, "net_moment_μB_per_formula_unit": 0.0, "site_moments_μB": {"Sc": [0.13, -0.13], "Fe": [2.37, -2.37]}, "list_of_orders": [{"order": "the ground state's order (spins opposed in none of the Fe–Fe pairs at 2.47 Å, none at 2.63 Å and all at 4.35 Å)", "energy_meV_per_magnetic_atom": -55}, {"order": "spins opposed in none of the Fe–Fe pairs at 2.47 Å, none at 2.63 Å and half at 4.35 Å", "energy_meV_per_magnetic_atom": -28}, {"order": "parallel spins", "energy_meV_per_magnetic_atom": 0}, {"order": "spins opposed in 2/3 of the Fe–Fe pairs at 2.47 Å, none at 2.63 Å and all at 4.35 Å", "energy_meV_per_magnetic_atom": 31}]}, "structure": {"cell": {"a": 5.11, "c": 8.162}, "sites": [["Sc", "4f", "1/3", "2/3", 0.0615], ["Mo", "2a", 0, 0, 0], ["Fe", "6h", 0.8279, 0.6558, 0.25]], "relaxed_in": "r²SCAN", "starting_structure": "a calculated one from the Alexandria database"}, "ground_state": {"method": "r²SCAN", "program": "dft", "energy_above_hull_meV_per_atom": 78}, "notes_on_the_results": {"notes": ["By their coarse meshes of k-points, the list's energies can be several meV off.", "Spins are parallel out to 2.64 Å, and opposed in all of the Fe–Fe pairs at 4.36 Å and in none at 4.43 Å. The spins form alternating (001) layers, 4.1 Å apart.", "This is the lowest state found from 20 collinear starts. The list's distances and energies, per Fe, are from rougher runs with fewer k-points, on the structure relaxed from parallel spins. With the two compared states relaxed and with the full k-points, this state lies 59 meV per Fe below parallel spins. The list leaves out further states, from +37 up."]}}